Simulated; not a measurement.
{"formula": "K2CuNbS4", "space_group": "Fddd", "property": "relaxed structure and ground state", "method": {"name": "HSEsol", "program": "dft", "in_general": "The crystal is relaxed with density functional theory in a plane-wave PAW code, using HSEsol, a hybrid of PBEsol with a quarter of exact exchange at short range, with spin. DFT starts from a learned potential's guess (PET-MAD or PET-OMat) where that lies near the starting structure, and from the starting structure too where the guess goes far. A few collinear magnetic orders are tried wherever a moment survives, and the relaxation keeps the starting symmetry unless such an order lowers it. All this is at 0 K, for perfectly ordered crystals, without zero-point energy, spin–orbit coupling, a Hubbard U or long-range dispersion forces. Here r²SCAN relaxes each crystal first and searches its magnetic orders. HSEsol then relaxes it again on a coarser k-mesh, and its energy is corrected to the usual mesh by the change that r²SCAN shows between the two. In HSE06, where we tested it, that leaves an error of about 2 meV per atom in an insulator, and up to 20 in a metal. Where both functionals give a crystal no moments and a gap of over 0.15 eV, and r²SCAN shows that the coarser mesh displaces its structure, that is corrected in the same way.", "caveats": ["HSEsol keeps HSE06's screening length, which HSE06's authors chose partly by its agreement with 13 solids' measured band gaps, and this crystal may have been among them."]}, "values": {"volume_Å3_per_atom": 25.81, "density_g_per_cm3": 2.92, "formation_energy_eV_per_atom": -1.175, "band_gap_eV": 3.02, "least_direct_gap_eV": 3.21, "magnetic_order": "none"}, "structure": {"origin_choice": 2, "cell": {"a": 5.516, "b": 13.068, "c": 22.919}, "sites": [["K", "16g", 0.125, 0.125, 0.4463], ["Cu", "8a", 0.125, 0.125, 0.125], ["Nb", "8b", 0.125, 0.125, 0.625], ["S", "32h", 0.1167, 0.2746, 0.9308]], "relaxed_in": "HSEsol", "starting_structure": "a measured one from the Crystallography Open Database", "before_relaxation": {"space_group": "Fddd", "origin_choice": 2, "cell": {"a": 5.585, "b": 13.132, "c": 23.126}, "sites": [["K", "16g", 0.125, 0.125, 0.4465], ["Cu", "8a", 0.125, 0.125, 0.125], ["Nb", "8b", 0.125, 0.125, 0.625], ["S", "32h", 0.1139, 0.274, 0.931]]}}, "measured": ["Measured at an unlisted temperature: a = 5.585 Å, b = 13.132 Å and c = 23.126 Å (Zeitschrift für Kristallographie 211, 931, 1996; COD 8103944). The relaxed volume is 2.6% smaller. In the measured cell, the relaxed fractional coordinates put every atom within 0.02 Å of its measured place."], "notes_on_the_results": {"notes": ["Relaxed K₂CuNbS₄: space group Fddd, 16 atoms in the primitive cell, 25.81 Å³ per atom, 2.92 g/cm³", "Neighbours: K has 8 S at 3.36 to 3.51 Å. Cu has 4 S at 2.32 Å and 2 Nb at 2.76 Å [CuS₄ tetrahedron, angles 104 to 113°]. Nb has 4 S at 2.27 Å and 2 Cu at 2.76 Å [NbS₄ tetrahedron]. S has 1 Nb at 2.27 Å, 1 Cu at 2.32 Å (Nb–S–Cu 74°) and 4 K at 3.36 to 3.51 Å. The shortest K–Cu distance is 3.90 Å and K–Nb 3.90 Å.", "Formation energy: −1.175 eV per atom, from bcc K (space group Im-3m), fcc Cu (space group Fm-3m), bcc Nb (space group Im-3m) and orthorhombic S₈ (space group Fddd).", "Magnetism: no moments.", "r²SCAN had relaxed the crystal to 26.52 Å³ per atom.", "Band gap (HSEsol): 3.02 eV, indirect, from a point near k = (0.47, 0, 0) to the zone-boundary point k = (0, 0, 1). The least direct gap is 3.21 eV, at a point near k = (0.47, 0, 0). On this structure r²SCAN's gap is 2.27 eV, and its least direct gap is 2.46 eV. Here k is in the reciprocal axes of the conventional cell."]}, "run_times": {"this_calculation": ["r²SCAN single point, 3 runs (16 atoms): from 6 s (15 k-points) to 41 s (20 k-points, spin-polarised) on 4 vCPUs (Intel Xeon), summing to 81 s.", "r²SCAN single point (16 atoms, 160 k-points): 7 s on 16 vCPUs (AMD EPYC).", "r²SCAN relaxation (16 atoms, 20 k-points, 4 steps): 29 s on 4 vCPUs (Intel Xeon).", "HSEsol relaxation (16 atoms, 15 k-points, 5 steps): 5.2 min on 16 vCPUs (Intel Xeon).", "r²SCAN single point with band energies (16 atoms, 20 k-points, bands at 44 k-points): 18 s on 16 vCPUs (Intel Xeon).", "r²SCAN single point with band energies (16 atoms, 20 k-points, bands at 27 k-points): 12 s on 4 vCPUs (Intel Xeon).", "HSEsol single point with band energies (16 atoms, 30 k-points, bands at 1 k-point): 76 s on 16 vCPUs (AMD EPYC).", "Together these used 2.0 vCPU-hours."]}}